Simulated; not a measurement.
{"formula": "HfTi3N2", "space_group": "C2/m", "property": "band gap", "method": {"name": "HSE06, without phonons or spin–orbit coupling", "program": "dft", "known_error": "In our tests HSE06 closed several narrow gaps, of up to 0.3 eV, and an optical one of 0.75 eV. A zero can also be false where the real crystal has a lower symmetry."}, "notes": ["The calculation keeps the crystal's symmetry, so it could miss a gap that needs orbitals or charges to order, or atoms to pair."], "caution": "The crystal's structure or ground state is in some doubt; see the notes after the results.", "structure": {"cell": {"a": 12.756, "b": 3.109, "c": 10.192, "beta": 128.44}, "sites": [["Hf", "4i", 0.1165, 0, 0.4381], ["Ti", "4i", 0.1249, 0, 0.9335], ["Ti", "4i", 0.36, 0, 0.2855], ["Ti", "4i", 0.3689, 0, 0.8043], ["N", "4i", 0.2471, 0, 0.3677], ["N", "4i", 0.4978, 0, 0.2409]], "relaxed_in": "r²SCAN", "starting_structure": "a calculated one from the Alexandria database"}, "values": {"band_gap_eV": 0.0}, "ground_state": {"method": "r²SCAN", "program": "dft", "energy_above_hull_meV_per_atom": 110, "band_gap_eV": 0.0, "band_gap_with_spin_orbit_eV": 0.0, "magnetic_order": "none"}, "notes_on_the_results": {"notes": ["The remaining notes are on the crystal's structure and ground state.", "Another structure of this formula, one from OQMD in space group Amm2, lies 81 meV per atom below the crystal."]}, "run_times": {"this_property": ["HSE06 single point with band energies (12 atoms, 108 k-points, bands at 11 k-points): 33 s on 16 vCPUs (AMD EPYC).", "HSE06 single point (12 atoms, 108 k-points): 24 s on 16 vCPUs (AMD EPYC).", "Together these used 15 vCPU-minutes."]}}